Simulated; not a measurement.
{"formula": "TiSi2", "space_group": "Fddd", "property": "the elastic constants, and the bulk, shear and Young's moduli", "method": {"name": "small strains, starting from the crystal as relaxed in vdW-DF-cx", "program": "VASP 6.6.1", "run_in": "vdW-DF-cx", "as_run": ["VASP strained the relaxed crystal, in vdW-DF-cx."], "in_general": "The cell is strained slightly along each independent direction, its atoms are relaxed, and the elastic constants are read from the stresses, in the ground state's own method and magnetic order. The moduli are Hill's means for a dense polycrystal at 0 K. They say how a perfect crystal gives at first, and nothing of when it yields or breaks. Our DFT code, VASP or ABINIT gives the forces and stresses, and our own scripts fit the constants to them. Outside our DFT code they also relax the atoms, and they correct VASP's stress for its cutoff."}, "notes": ["VASP strained the relaxed crystal, in vdW-DF-cx."], "structure": {"origin_choice": 2, "cell": {"a": 4.782, "b": 8.212, "c": 8.53}, "sites": [["Ti", "8a", 0.125, 0.125, 0.125], ["Si", "16f", 0.125, 0.4612, 0.125]], "relaxed_in": "vdW-DF-cx", "starting_structure": "a measured one from the Crystallography Open Database"}, "values": {"bulk_modulus_in_GPa": 148, "shear_modulus_in_GPa": 116, "Young's_modulus_in_GPa": 276}, "notes_on_the_results": {"notes": ["Elastic constants in GPa (atoms relaxed under strains of about 2%, x along a and y in the plane of a and b): C₁₁ = 323, C₁₂ = 30.0, C₁₃ = 86.3, C₂₂ = 327, C₂₃ = 27.8, C₃₃ = 413, C₄₄ = 72.7, C₅₅ = 107, C₆₆ = 119.", "A polycrystal, by Hill's mean: bulk modulus 148 GPa, shear modulus 116 GPa, Young's modulus 276 GPa, Poisson's ratio 0.19."]}, "run_times": {"this_calculation": ["The learned potential PET-OMat, finite-difference Hessian to precondition DFT's relaxation, 6 runs (6 atoms): 8 to 9 s each on 4 vCPUs (Intel Xeon), summing to 52 s.", "VASP, vdW-DF-cx relaxation in a fixed cell for the elastic constants, 6 runs (6 atoms, 14×14×14 k-mesh): from 7.1 min to 11 min (both of those: 3 steps) on 16 vCPUs (AMD EPYC), summing to 55 min.", "Together these used 15 vCPU-hours."]}}